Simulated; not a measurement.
{"formula": "VFe11Si4", "space_group": "R-3m", "property": "magnetic moments under pressure", "method": {"name": "r²SCAN, from cells of slightly less and more volume with the shape and atoms relaxed, at 0 K", "program": "dft", "known_error": "In our tests of r²SCAN on three strongly magnetic metals, the net moment's fall with pressure was within 12% of the measured one in two of them, but three times too small in YFe₂, and in 29 crystals whose d ln m/d ln V was 1 or more, another meta-GGA found no magnetic order in half, and typically differed by a factor of two in the rest."}, "notes": ["The remaining notes are on the crystal's structure and ground state.", "r²SCAN puts the magnetic metals Cr, Fe and Co too low in energy beside many of their compounds, so one that has been made can seem unstable, most of all where that element is among its competing phases.", "r²SCAN can give a metal moments that are too large, or that the real one lacks, and can choose the wrong order."], "structure": {"cell": {"a": 3.975, "c": 38.851}, "sites": [["V", "3a", 0, 0, 0], ["Fe", "3b", 0, 0, 0.5], ["Fe", "6c", 0, 0, 0.0623], ["Fe", "6c", 0, 0, 0.1879], ["Fe", "6c", 0, 0, 0.25], ["Fe", "6c", 0, 0, 0.3134], ["Fe", "6c", 0, 0, 0.4371], ["Si", "6c", 0, 0, 0.1252], ["Si", "6c", 0, 0, 0.3746]], "relaxed_in": "r²SCAN", "starting_structure": "a guess, made by putting other elements into another crystal's structure, and relaxing or resizing it with learned potentials"}, "values": {"log_moment_slope_with_log_volume": 2.26, "hydrostatic_bulk_modulus_GPa": 165}, "ground_state": {"method": "r²SCAN", "program": "dft", "energy_above_hull_meV_per_atom": 17, "magnetic_order": "antiferromagnetic"}, "notes_on_the_results": {"notes": ["With 2% less and more volume (steps of 0.02 in ln V), and the shape and atoms relaxed, in the same magnetic order, the pressure changes by +3.53 and −3.07 GPa, which is a bulk modulus of 165 GPa. Each 1% of volume changes a by 0.35% and c by 0.30%.", "The integral of the spin density's size, which is 1.55 μB per atom, changes by −4.52% when squeezed and by +4.51% when stretched, so d ln m/d ln V is 2.26."]}, "run_times": {"this_property": ["r²SCAN relaxation in a fixed cell, 5 runs (32 atoms, 361 k-points, spin-polarised): from 2.1 min to 4.9 min (both of those: 4 steps) on 16 vCPUs, summing to 16 min."]}}